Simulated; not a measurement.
{"subject": "Segregation of Ti in place of Si to the (111) twin boundary of NiSi (MnP type)", "series": ["Guests in place of Si at the (111) twin boundary of NiSi (MnP type), in which the guest changes", "Ti in place of Si at the grain boundaries of NiSi (MnP type), in which the boundary changes"], "method": "Plane-wave PAW r²SCAN, at a cutoff of 480 eV, with no spin–orbit coupling, zero-point energy or entropy. The periodic cell has 240 sites and one guest for every 1.14 nm² of the boundary, 10.1 Å from its images. Its size is fixed, and its second boundary, whose atoms are held, is 12.7 Å away. The learned potential PET-MAD proposed forms at the boundary from 36 starts. r²SCAN relaxed 5 of those forms, mostly the likeliest to be lowest. The perfect crystal, in a cell of 96 sites, was searched likewise. Throughout, the perfect crystal included, the guest replaces one Si atom. It may prefer another sort of site, which isn't compared here. A guest beside a vacancy wasn't tried, and a large one may lie lower there. Relaxations ran to 0.015 eV/Å, looser than the program's default, on 4 k-points with a Gaussian smearing of 0.25 eV. Each energy is a single point on 21 k-points, at a smearing of 0.15 eV, with a search for lower electronic states, extrapolated to no smearing. In those the program solves a few k-points and interpolates to the rest, which isn't its default, and the search's trials take a coarser mesh. The other cells' meshes are about as dense. The other methods are such single points on r²SCAN's lowest structures, scaled to their own volume of NiSi: PBEsol (360 eV, lengths × 0.9978) and RPBE (360 eV, lengths × 1.0162). Neighbours are an element's atoms up to 1.25 times as far as its nearest. A segregation energy is a form's energy less that of the guest's lowest form in the perfect crystal, so a negative one means that the boundary binds it. Whether the guest would dissolve or precipitate isn't tested.", "known_errors": "In our tests on 6 cases in conducting compounds, twice the area moved the lowest segregation energy by 0.03 eV on average (3% of the mean size, and at most 0.05 eV), and the change in the work of separation by 0.02 eV on average (2% of the mean size, and at most 0.03 eV). Harder searches on other potentials found a form over 0.05 eV lower, in the bulk or at the boundary, in 1 of 20 random cases, and on the faces in 1 of 20. The wider cells were of NiAl, RuAl and TiN, the searches were in those, ZrN and TaN, and neither had a silicide or an antisite.", "lab_check": "Too few measurements could be compared to pass or fail our segregation energies in conducting compounds. Against the only one, a loosely measured free energy in NiAl, r²SCAN bound the guest too strongly, by 438% of the measured size.", "clean_boundary": {"method": "r²SCAN", "crystal": "MnP type", "disorientation_deg": 83.43, "energy_J_m2": 0.748, "excess_volume_A": 0.21, "work_of_separation_J_m2": 3.09, "roomiest_hole_radius_A": 2.15, "roomiest_hole_radius_in_the_bulk_A": 1.93, "repeat_in_coincidence_cells": 1, "found_by": "A search of 1,863 trials on interatomic potentials, ranked by the learned PET-MAD, varied the grains' slide, the boundary's number of atoms and its repeat, at the crystal's composition. r²SCAN relaxed the lowest candidates, and this is the lowest of those that ended soundly, or the simplest that ties with it."}, "in_the_perfect_crystal": [{"form": "in place of Si", "r²SCAN": {"site_without_the_guest": {"neighbours": "6 Ni at a mean 2.34 Å and 4 Si at a mean 2.91 Å", "Voronoi_volume_A3": 12.3}, "guest_to_neighbours_A": {"Ni": [2.35, 2.35, 2.48, 2.48, 2.48, 2.56], "Si": [2.74, 2.74, 2.93, 2.96, 3.07, 3.07, 3.38, 3.39]}, "guest_Voronoi_volume_A3": 13.3, "largest_move_of_the_host_A": 0.23, "guest_Bader_charge_e": 1.45}}], "at_the_boundary": [{"form": "in place of Si, 1.3 Å from the plane", "such_places_per_nm2": 5.25, "r²SCAN": {"site_without_the_guest": {"neighbours": "6 Ni at a mean 2.35 Å and 3 Si at a mean 2.79 Å", "Voronoi_volume_A3": 12.5}, "guest_to_neighbours_A": {"Ni": [2.38, 2.42, 2.43, 2.53, 2.53, 2.59], "Si": [2.71, 2.82, 2.91, 2.91, 3.02, 3.2]}, "guest_Voronoi_volume_A3": 13.7, "largest_move_of_the_host_A": 0.33, "guest_Bader_charge_e": 1.45, "segregation_energy_eV": -0.43}}, {"form": "in place of Si, 3.5 Å from the plane (the tightest site)", "such_places_per_nm2": 5.25, "r²SCAN": {"site_without_the_guest": {"neighbours": "6 Ni at a mean 2.32 Å and 6 Si at a mean 3.04 Å", "Voronoi_volume_A3": 12.1}, "guest_off_that_site_A": 0.49, "guest_to_neighbours_A": {"Ni": [2.35, 2.4, 2.47, 2.55, 2.57, 2.64], "Si": [2.77, 2.82, 2.84, 2.92, 2.96, 3.01, 3.02]}, "guest_Voronoi_volume_A3": 13.5, "largest_move_of_the_host_A": 0.5, "guest_Bader_charge_e": 1.46, "segregation_energy_eV": -0.24}}, {"form": "in place of Si, 1.3 Å from the plane (the roomiest site)", "such_places_per_nm2": 5.25, "r²SCAN": {"site_without_the_guest": {"neighbours": "5 Ni at a mean 2.31 Å and 6 Si at a mean 2.95 Å", "Voronoi_volume_A3": 13.1}, "guest_off_that_site_A": 0.31, "guest_to_neighbours_A": {"Ni": [2.39, 2.39, 2.43, 2.43, 2.63], "Si": [2.63, 2.81, 2.82, 2.99, 3.08]}, "guest_Voronoi_volume_A3": 14.6, "largest_move_of_the_host_A": 0.26, "guest_Bader_charge_e": 1.45, "segregation_energy_eV": -0.13}}, {"form": "in place of Si, 1.6 Å from the plane", "such_places_per_nm2": 5.25, "r²SCAN": {"site_without_the_guest": {"neighbours": "6 Ni at a mean 2.35 Å and 3 Si at a mean 2.80 Å", "Voronoi_volume_A3": 12.5}, "guest_off_that_site_A": 0.4, "guest_to_neighbours_A": {"Ni": [2.41, 2.41, 2.44, 2.48, 2.62, 2.71], "Si": [2.75, 2.78, 2.91, 2.95, 3.25, 3.26, 3.28]}, "guest_Voronoi_volume_A3": 14.3, "largest_move_of_the_host_A": 0.46, "guest_Bader_charge_e": 1.45, "segregation_energy_eV": 0.24}}, {"form": "off its site, on the plane, with one Si site left empty 1.6 Å away", "such_places_per_nm2": 5.25, "r²SCAN": {"site_without_the_guest": {"neighbours": "5 Ni at a mean 2.35 Å and 2 Si at a mean 2.41 Å", "Voronoi_volume_A3": 12.8}, "guest_off_that_site_A": 1.64, "guest_to_neighbours_A": {"Ni": [2.45, 2.45, 2.56, 2.77, 2.77, 3.02], "Si": [2.48, 2.58, 2.58, 2.68, 2.68]}, "guest_Voronoi_volume_A3": 14.2, "largest_move_of_the_host_A": 1.84, "guest_Bader_charge_e": 1.37, "segregation_energy_eV": 0.29}}], "lowest_form": {"segregation_energy_eV": {"r²SCAN": -0.43, "PBEsol": -0.46, "RPBE": -0.39}, "agreement": "The methods agree on the sign. In r²SCAN, PBEsol and RPBE the boundary binds the guest. They span 0.07 eV, or 15% of the largest."}, "cohesion": {"method": "The cell is parted at the weakest cut that was found for the clean boundary (others may be as weak) by 13 Å of vacuum, with a dipole correction, and relaxed. The change in the work of separation is the guest's energy on the faces less that in its lowest form at the boundary (Rice and Wang's measure), so a positive one strengthens it and a negative one embrittles it. This is ideal brittle parting, with no plasticity, and it matters only as far as the guest gathers there. r²SCAN relaxed 7 of the potential's forms on the faces.", "lab_check": "Too few measurements could be compared to pass or fail our changes to cohesion in conducting compounds. r²SCAN had the right sign for 0 of 2 guests that mechanical tests find to strengthen NiAl's boundaries, or for 2 of 2 with the guest left where the cut finds it. No other compound was checked.", "with_the_guest_in_its_lowest_form_on_or_just_under_either_face": {"form": "in place of Si, 0.6 Å beneath the outermost plane of a face that ends in Ni and Si, though open to the vacuum", "r²SCAN": {"site_without_the_guest": {"neighbours": "4 Ni at a mean 2.37 Å and 2 Si at a mean 2.57 Å"}, "guest_to_neighbours_A": {"Ni": [2.42, 2.48, 2.54, 2.66], "Si": [2.62, 2.73, 2.86, 2.88, 3.13, 3.19]}, "largest_move_of_the_host_A": 0.27, "guest_Bader_charge_e": 1.43, "change_in_work_function_eV": -0.02, "segregation_energy_eV": -0.84}, "change_in_work_of_separation_eV_per_guest": {"r²SCAN": -0.42, "PBEsol": -0.29, "RPBE": -0.31}, "at_this_coverage": {"r²SCAN": {"J_m2": -0.06, "percent_of_the_clean_work": -1.9}}, "agreement": "The methods agree on the sign. In r²SCAN, PBEsol and RPBE it lowers the work of separation of the boundary. They span 0.13 eV, or 31% of the largest."}, "with_the_guest_left_where_that_cut_finds_it": {"form": "in place of Si, in the outermost plane of a face that ends in Ni and Si", "r²SCAN": {"site_without_the_guest": {"neighbours": "4 Ni at a mean 2.33 Å and 1 Si at a mean 2.51 Å"}, "guest_off_that_site_A": 0.83, "guest_to_neighbours_A": {"Ni": [2.35, 2.49, 2.78, 2.83, 2.91], "Si": [2.64, 2.66, 2.9, 3.23]}, "largest_move_of_the_host_A": 0.25, "guest_Bader_charge_e": 1.38, "change_in_work_function_eV": -0.13, "segregation_energy_eV": -0.7}, "change_in_work_of_separation_eV_per_guest": {"r²SCAN": -0.27, "PBEsol": -0.22, "RPBE": -0.23}, "at_this_coverage": {"r²SCAN": {"J_m2": -0.04, "percent_of_the_clean_work": -1.2}}, "agreement": "The methods agree on the sign. In r²SCAN, PBEsol and RPBE it lowers the work of this parting, which isn't the easiest. They span 0.05 eV, or 19% of the largest."}}, "structure": {"about": "The lowest form at the boundary, relaxed in r²SCAN, in Å, from the guest outwards. The boundary is normal to z.", "cell": [[10.385, 6.233, 0.0], [-7.94, 6.233, 0.0], [0.0, 0.0, 25.423]], "atoms": "Ti 0.00 0.00 0.00; Ni -2.35 0.35 0.10; Ni 1.84 0.39 -1.51; Ni 0.03 1.83 1.60; Ni 0.78 -1.99 1.35; Ni -1.43 -2.07 -0.23; Ni -0.36 -0.84 -2.42; Si 0.07 -0.24 2.70; Si 2.48 -1.34 -0.01; Si -1.47 2.50 -0.19; Si 2.21 1.88 0.25; Si -2.09 0.66 -2.08; Ni 0.71 2.84 -1.09; Si 0.33 1.35 -2.88; Ni -2.14 0.46 2.65; Si 1.85 -1.61 -2.53; Si 0.32 -3.58 -0.30; Ni -1.39 -2.04 2.88; Si 2.49 -1.26 2.68; Si 2.24 1.99 2.54; Si -3.68 -1.39 -0.01; Ni 3.96 0.37 0.06; Si -1.81 -2.56 -2.47; Ni -1.41 2.87 -2.60; Ni 0.42 -3.34 -2.67; Si -1.50 2.67 3.08; Ni 2.56 -3.34 -1.16; Si -3.97 1.93 0.23; Ni 1.73 0.46 4.16; Ni -1.04 4.20 1.38; Si 4.05 0.76 -2.16; Si -3.61 -1.26 2.66; Ni -4.44 0.38 -1.40; Si 0.34 -3.59 3.01; Si -0.30 -0.50 -4.66; Ni -2.56 -0.82 -3.90; Si -2.09 -4.30 0.21; Ni 3.95 0.44 2.67; Ni 2.60 1.69 -3.66; Si 0.65 4.89 0.03; Ni 0.76 2.99 3.88; Ni 2.86 4.11 -0.16; Ni -3.56 -3.34 -1.17; Si 2.46 3.65 -2.43; Si -3.90 1.98 2.49; Ni -0.40 -0.71 5.03; Ni 4.72 -2.13 -0.18; Si -4.28 -1.57 -2.55; Si 0.01 4.61 -2.51; Ni -3.51 1.66 -3.59; Si 4.61 2.59 -0.28; Ni 3.55 -0.81 -3.87; Si -2.07 -4.25 2.48; Si -2.11 0.81 4.86; Ni 1.41 -2.03 -4.82; Ni 0.44 1.67 -5.17; Si 4.32 -2.57 -2.44; Ni 2.56 -3.25 3.84; Si 0.66 4.95 2.69; Si 1.84 -1.53 5.26; Si -1.82 2.43 -4.94; Si 2.15 0.14 -5.40; Si 0.32 1.45 5.63; Ni 2.89 4.18 2.92; Ni -5.33 -2.05 1.38; Ni 4.70 -2.05 2.90; Si -0.30 -5.48 -2.14; Si -1.79 -2.49 5.15; Ni -4.39 0.46 4.11; Ni -1.70 -4.56 -3.64; Si -6.10 -0.29 0.07; Si 4.64 2.63 3.03; Ni 4.71 2.92 -2.65; Ni -3.53 -3.25 3.83; Si 6.16 -0.30 0.06; Ni 5.72 -0.79 -2.32; Si 0.01 -3.80 -4.98; Si -2.44 -2.80 -5.05; Ni 0.43 -3.27 5.36; Ni -1.40 2.98 5.40; Si 4.00 0.81 4.87; Si 1.85 3.43 -5.04; Ni -1.71 0.45 -6.12; Ni 6.02 1.66 1.35; Ni -0.42 4.19 -4.81; Ni -6.23 1.67 1.35; Si -6.06 -0.26 2.66; Si -5.80 1.37 -2.90; Si -3.96 0.15 -5.39; Si 6.16 -0.26 2.66; Ni -0.72 -2.05 -6.38; Si 3.67 -2.81 -5.01; Si 2.49 3.74 5.19; Ni 1.71 5.41 -3.86; Si -4.26 -1.51 5.25; Ni -6.54 -0.78 -2.31; Si 4.31 2.44 -4.97; Ni -4.69 -2.03 -4.83; Si 0.02 4.72 5.26; Ni 2.58 1.73 6.36; Ni -2.54 -0.76 6.60; Si 4.31 -2.50 5.16; Si 6.43 1.38 -2.91; Si -0.29 -5.43 4.86; Si -0.28 -0.46 7.33; Si 5.81 -0.51 -4.60; Ni -3.53 1.73 6.35; Si 1.54 -1.75 -7.11; Ni 3.56 -0.76 6.60; Ni 4.41 0.45 -6.11; Si 0.02 1.21 -7.46; Ni 5.70 -0.72 5.03; Ni 4.72 2.98 5.37; Ni -5.67 1.66 -5.17; Si -6.42 -0.51 -4.60; Ni 1.42 -2.00 7.54; Ni -1.70 -4.50 6.35; Ni 7.83 0.38 -1.41; Ni 2.27 0.41 -7.69; Ni 1.43 2.96 -7.35; Ni 0.45 1.71 7.91; Si -5.78 1.45 5.61; Si -2.13 -1.11 -7.86; Si -2.45 2.20 -7.54; Ni -6.51 -0.71 5.04; Si -1.81 2.47 7.69; Ni -8.30 0.40 0.07; Si -0.30 4.48 -7.10; Si 2.15 0.17 8.12; Ni 3.56 4.19 -6.37; Ni 6.56 1.66 -5.19; Ni -2.85 -3.28 -7.36; Si 0.02 -3.76 7.68; Ni 5.39 -2.05 -6.35; Si -2.43 -2.76 7.75; Si -0.62 -4.05 -7.55; Ni -3.84 0.41 -7.68; Si -4.57 -1.75 -7.11; Ni 0.15 -0.75 -8.60; Si 6.44 1.45 5.60; Ni -0.41 4.24 7.54; Si 3.66 2.19 -7.54; Ni 3.26 -3.28 -7.34; Si 1.84 3.48 7.76; Ni -8.28 0.43 2.66; Ni 1.74 5.48 6.61; Ni 7.83 0.46 4.11; Si 3.99 -1.11 -7.85; Ni -1.69 0.48 8.83; Si 3.67 -2.76 7.75; Si -3.95 0.18 8.11; Ni -4.68 -1.99 7.53; Si 4.31 2.48 7.68; Ni -0.71 -2.02 9.08; Si 5.82 -0.46 7.32; Ni -0.71 2.96 -8.87; Ni 1.12 -3.27 -8.86; Si 2.14 5.12 -7.85; Si -6.09 1.21 -7.46; Si -6.39 -0.46 7.32; Si 6.12 1.21 -7.47; Ni -5.66 1.71 7.90; Si 8.26 0.13 -5.39; Ni 4.41 0.48 8.83; Ni -7.81 0.44 -6.12; Si -0.64 0.99 -10.02; Si 1.54 -1.73 9.83; Si 1.81 -0.03 -10.05; Si 0.02 1.23 10.19; Ni -2.08 -0.72 -10.05; Si 1.51 3.30 -9.70; Ni -2.86 1.76 -9.80; Ni 6.56 1.71 7.89; Ni 3.25 1.76 -9.80; Si -0.35 -2.27 -10.22; Ni -5.96 -0.75 -8.60; Si -2.77 -2.93 -9.70; Ni 1.43 2.98 10.07; Ni 3.57 4.22 9.08; Ni 6.26 -0.76 -8.59; Ni 2.27 0.43 10.40; Si 3.34 -2.93 -9.70; Ni -4.99 -3.27 -8.87; Ni 5.39 -2.01 9.08; Si -2.44 2.22 10.26; Si -0.29 4.50 9.83; Ni -1.03 -4.47 -9.80; Si -2.13 -1.09 10.57; Ni 4.02 -0.72 -10.05; Si -4.30 -0.03 -10.05; Ni -2.84 -3.26 10.07; Si -4.56 -1.73 9.82; Si -0.61 -4.02 10.26; Ni 3.26 -3.25 10.07; Ni -3.83 0.43 10.40; Si 3.67 2.22 10.26; Si -2.18 3.96 -10.22; Ni 0.15 -0.74 11.32; Si 3.98 -1.09 10.57; Ni 8.37 0.40 -7.68; Si 5.47 0.99 -10.02; Ni 1.05 1.74 -11.35; Si 8.27 0.18 8.12; Si 3.92 3.96 -10.22; Ni 1.95 -1.96 -11.35; Ni -7.80 0.48 8.83; Si -6.08 1.23 10.18; Si 6.13 1.23 10.18; Si 2.15 5.14 10.57; Ni -0.71 2.98 11.59; Ni 1.12 -3.26 11.59; Si -6.75 0.99 -10.02; Ni 0.12 4.27 -11.35; Ni -4.16 -1.96 -11.35; Ni -5.06 1.74 -11.35; Ni -3.23 -4.50 -11.35; Si -0.35 -2.27 -12.49; Si -0.64 0.99 -12.69; Si 1.81 -0.03 -12.65; Si 7.92 -0.03 -10.05; Ni -5.96 -0.74 11.31; Ni -2.08 -0.72 -12.65; Si 1.51 3.30 12.42; Ni 6.26 -0.74 11.31; Ni -2.86 1.76 12.52; Ni -8.19 -0.72 -10.05; Ni -4.98 -3.26 11.59; Ni 3.25 1.76 12.52; Si -2.77 -2.93 12.42; Si 3.34 -2.93 12.42; Si -2.18 3.96 -12.49; Ni 4.02 -0.72 -12.65; Ni -1.03 -4.47 12.52; Si -4.30 -0.03 -12.65; Ni 8.38 0.43 10.40; Si 3.92 3.96 -12.49; Si 5.47 0.99 -12.69; Si -6.75 0.99 -12.69; Si 7.92 -0.03 -12.65; Ni -8.19 -0.72 -12.65"}, "run_times": ["relaxations with the learned potential PET-MAD, which propose the guest's sites, 3 runs (96 to 240 atoms): 56 to 287 s each on 16 vCPUs (AMD EPYC, Intel Xeon).", "r²SCAN relaxation, 2 runs (96 atoms): 98 to 139 s each on 8 vCPUs (AMD EPYC).", "r²SCAN single point, with a search for lower electronic states, in the DFT code, 2 runs (96 atoms): 336 to 547 s each on 8 vCPUs (AMD EPYC).", "PBEsol stresses of the perfect crystal, for its lattice, in the DFT code (8 atoms): 54 s on 16 vCPUs (AMD EPYC).", "PBEsol single point, with a search for lower electronic states, in the DFT code, 2 runs (96 atoms): 165 to 503 s each on 8 vCPUs (AMD EPYC, Intel Xeon).", "RPBE stresses of the perfect crystal, for its lattice, in the DFT code (8 atoms): 49 s on 16 vCPUs (AMD EPYC).", "RPBE single point, with a search for lower electronic states, in the DFT code, 2 runs (96 atoms): 156 to 258 s each on 8 vCPUs (AMD EPYC).", "r²SCAN relaxation, 2 runs (240 atoms): 13 to 20 s each on one H200.", "r²SCAN relaxation, 9 runs (240 atoms): 258 to 1,323 s each on 16 vCPUs (AMD EPYC, Intel Xeon, Intel Xeon 6975P-C, Intel Xeon Platinum 8488C).", "r²SCAN single point, with a search for lower electronic states, in the DFT code, 8 runs (240 atoms): 59 to 122 s each on one H100.", "PBEsol single point, with a search for lower electronic states, in the DFT code, 3 runs (240 atoms): 37 to 52 s each on one H100.", "PBEsol single point, with a search for lower electronic states, in the DFT code, 2 runs (240 atoms): 35 to 40 s each on one H200.", "RPBE single point, with a search for lower electronic states, in the DFT code, 3 runs (240 atoms): 34 to 55 s each on one H100.", "RPBE single point, with a search for lower electronic states, in the DFT code, 2 runs (240 atoms): 29 to 43 s each on one H200.", "r²SCAN relaxation, 10 runs (240 atoms): 18 to 30 s each on one H100.", "r²SCAN single point, with a search for lower electronic states, in the DFT code (240 atoms): 107 s on one H200."]}